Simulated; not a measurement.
{"material": "amorphous Sn₀.₇Al₀.₃O₁.₈₅ on Si", "family": "amorphous insulators on silicon, germanium and other cubic channels", "design": {"channel": "Si", "host": "Sn", "guest": "Al", "share": 0.3, "nitrogen": 0}, "what": "one periodic stack of amorphous Sn₀.₇Al₀.₃O₁.₈₅ and Si(001), with two interfaces", "formula": "Al14Sn32O101Si88", "method": "A stack is periodic, with two abrupt interfaces on Si(001), and has no native oxide, interlayer, hydrogen or fixed charge. The insulator has just enough extra anions to take the electrons of the faces' cut bonds. The insulator was melted and quenched between the faces by the learned potential PET-MAD, with every mass set to 25 u, under restraints that keep the channel whole, its back bonds free of anions, the anions apart and the film unpolarised. Then r²SCAN relaxed it for up to about eight steps at one k-point, with the channel's inner planes held, and lined up the two sides by the potentials at their atoms. The insulator's edges are medians over 6 cells of the glass alone, which PET-MAD quenched and r²SCAN relaxed. They are from PBE0 with 1/ε∞ of exact exchange, in one snapshot of PET-MAD's zero-point and 300 K vibrations. The channel's edges are HSE06's at r²SCAN's lattice, with the valence edge raised as spin–orbit coupling raises r²SCAN's. The code is our DFT code, but for the channel's lattice and spin–orbit shift and the glass's ε∞, which are VASP's.", "check_against_measurements": {"summary": "This method failed its check, against internal photoemission from one group on 12 channels and photoemission from seven groups on silicon. Between channels, a change in the insulator's conduction edge over the channel's valence edge was 0.68 eV off (root mean square), where 0.5 was allowed and predicting no change gives 0.70. A change of insulator was 0.69 eV off for electrons, against 0.64, and 0.87 for holes, against 0.92. Without silica, both were about twice as far off as predicting no change. Against internal photoemission, the conduction edges of insulators other than silica lay 0.5 eV too low on silicon, on average, and 0.5 eV too high on germanium. Barriers for holes were 0.7 eV too high on average, and Al₂O₃'s and HfO₂'s on silicon 0.9 to 2.3 eV too high. Nine of the alloy channels weren't compared, SiGe among them. The channel's gap, which the barrier for electrons subtracts, is unchecked, as are the density, the permittivity and the bonds.", "properties": {}}, "caveats": ["The potential feels no long-range field, and it sets where the ions near the interface end up, and so the interface's dipole. Melting eight pairs again in r²SCAN moved their mean barriers by up to 0.7 eV, and the standard errors leave that out.", "A stack has a gap if r²SCAN gives it over 0.3 eV at its one k-point. The others are averaged in, and the mean is unsound if they are the majority.", "By our own rule, a cell is partly crystallised if its cations' strongest Bragg peak is over half a perfect crystal's. Glassy ones have 0.15 to 0.4 of it, and some lie between.", "The hybrid's gaps of these glasses can miss those of real films by about 2 eV either way. Silica's is 9.9 eV against a measured 8.9 (Afanas'ev and Stesmans, 2000)."], "this_stack": {"electron_barrier_ev": null, "hole_barrier_ev": null, "r2scan_gap_at_one_k_point_ev": 0.004}, "mean_of_all_stacks": {"electron_barrier_ev": null, "hole_barrier_ev": null, "percent_with_a_gap": 20.0}, "partly_crystallised": false, "strongest_bragg_peak_of_the_cations": 0.35, "mean_atom_of_the_channel_faces": {"bonds_to_insulator_anions": 2.125, "bonds_to_insulator_cations": 0.0, "bonds_along_the_face": 0.0, "share_with_under_four_bonds": 0.0}, "largest_force_left_ev_angstrom": 0.28, "quench_ps": 14.7, "structure_from_learned_potential": {"lattice_angstrom": [[10.88, 0.0, 0.0], [0.0, 10.88, 0.0], [0.0, 0.0, 31.514]], "sites_fractional": [["Si", 0.0162, 0.0157, 0.4277], ["Si", 0.2128, 0.2347, 0.4282], ["Si", 0.9728, 0.4951, 0.4313], ["Si", 0.2808, 0.7743, 0.4357], ["Si", 0.4837, 0.9935, 0.4327], ["Si", 0.7719, 0.2772, 0.4326], ["Si", 0.5097, 0.5061, 0.4314], ["Si", 0.7132, 0.7272, 0.4336], ["Si", 0.1153, 0.3843, 0.3871], ["Si", 0.3711, 0.1321, 0.3892], ["Si", 0.1302, 0.8711, 0.3894], ["Si", 0.3695, 0.6212, 0.3901], ["Si", 0.6253, 0.3741, 0.3874], ["Si", 0.871, 0.1269, 0.3883], ["Si", 0.6243, 0.8811, 0.39], ["Si", 0.8648, 0.6326, 0.3883], ["Si", 0.9966, 0.2511, 0.3448], ["Si", 0.2516, 0.9996, 0.3456], ["Si", 0.9996, 0.7508, 0.3465], ["Si", 0.2485, 0.5007, 0.3453], ["Si", 0.4993, 0.2503, 0.3455], ["Si", 0.7496, 0.9999, 0.3458], ["Si", 0.4986, 0.7496, 0.3469], ["Si", 0.7488, 0.501, 0.3447], ["Si", 0.125, 0.125, 0.3021], ["Si", 0.375, 0.375, 0.3021], ["Si", 0.125, 0.625, 0.3021], ["Si", 0.375, 0.875, 0.3021], ["Si", 0.625, 0.125, 0.3021], ["Si", 0.875, 0.375, 0.3021], ["Si", 0.625, 0.625, 0.3021], ["Si", 0.875, 0.875, 0.3021], ["Si", 0.0, 0.0, 0.2589], ["Si", 0.25, 0.25, 0.2589], ["Si", 0.0, 0.5, 0.2589], ["Si", 0.25, 0.75, 0.2589], ["Si", 0.5, 0.0, 0.2589], ["Si", 0.75, 0.25, 0.2589], ["Si", 0.5, 0.5, 0.2589], ["Si", 0.75, 0.75, 0.2589], ["Si", 0.125, 0.375, 0.2158], ["Si", 0.375, 0.125, 0.2158], ["Si", 0.125, 0.875, 0.2158], ["Si", 0.375, 0.625, 0.2158], ["Si", 0.625, 0.375, 0.2158], ["Si", 0.875, 0.125, 0.2158], ["Si", 0.625, 0.875, 0.2158], ["Si", 0.875, 0.625, 0.2158], ["Si", 0.0, 0.25, 0.1726], ["Si", 0.25, 0.0, 0.1726], ["Si", 0.0, 0.75, 0.1726], ["Si", 0.25, 0.5, 0.1726], ["Si", 0.5, 0.25, 0.1726], ["Si", 0.75, 0.0, 0.1726], ["Si", 0.5, 0.75, 0.1726], ["Si", 0.75, 0.5, 0.1726], ["Si", 0.125, 0.125, 0.1295], ["Si", 0.375, 0.375, 0.1295], ["Si", 0.125, 0.625, 0.1295], ["Si", 0.375, 0.875, 0.1295], ["Si", 0.625, 0.125, 0.1295], ["Si", 0.875, 0.375, 0.1295], ["Si", 0.625, 0.625, 0.1295], ["Si", 0.875, 0.875, 0.1295], ["Si", 0.9965, 0.0038, 0.0852], ["Si", 0.2551, 0.2437, 0.085], ["Si", 0.998, 0.5012, 0.0834], ["Si", 0.2475, 0.7526, 0.0851], ["Si", 0.5065, 0.9944, 0.0841], ["Si", 0.7514, 0.2483, 0.0851], ["Si", 0.5008, 0.4994, 0.0865], ["Si", 0.752, 0.7468, 0.0851], ["Si", 0.1303, 0.3723, 0.0434], ["Si", 0.3947, 0.1256, 0.0387], ["Si", 0.112, 0.8695, 0.0416], ["Si", 0.3704, 0.6207, 0.0459], ["Si", 0.623, 0.3701, 0.0431], ["Si", 0.8778, 0.1322, 0.0394], ["Si", 0.6301, 0.8659, 0.0394], ["Si", 0.8668, 0.622, 0.0376], ["Si", 0.0314, 0.2344, 0.9956], ["Si", 0.2, 0.9947, 0.99], ["Si", 0.9652, 0.7755, 0.9957], ["Si", 0.2699, 0.4831, 0.0013], ["Si", 0.4811, 0.2801, 0.995], ["Si", 0.768, 0.9886, 0.9977], ["Si", 0.5785, 0.7371, 0.9795], ["Si", 0.7189, 0.5062, 0.9978], ["O", 0.3993, 0.6068, 0.7268], ["O", 0.5214, 0.156, 0.7665], ["O", 0.5945, 0.384, 0.8701], ["O", 0.5942, 0.5899, 0.9887], ["O", 0.6894, 0.7614, 0.9464], ["Sn", 0.6933, 0.7583, 0.884], ["O", 0.3929, 0.8406, 0.6495], ["O", 0.8634, 0.4467, 0.7215], ["O", 0.9621, 0.4804, 0.5671], ["O", 0.6127, 0.0812, 0.5863], ["O", 0.7765, 0.192, 0.8821], ["Sn", 0.6829, 0.3625, 0.5302], ["O", 0.3213, 0.1609, 0.5415], ["Sn", 0.9526, 0.3762, 0.7717], ["O", 0.5697, 0.7374, 0.8374], ["O", 0.3668, 0.3371, 0.8311], ["Sn", 0.3039, 0.9865, 0.6741], ["O", 0.1415, 0.9784, 0.5189], ["O", 0.7565, 0.6668, 0.5656], ["Sn", 0.669, 0.0544, 0.8957], ["O", 0.9028, 0.7034, 0.7258], ["O", 0.0668, 0.227, 0.76], ["O", 0.8125, 0.2802, 0.7947], ["Sn", 0.2316, 0.2855, 0.7925], ["Al", 0.5763, 0.5741, 0.7176], ["O", 0.4423, 0.7604, 0.9593], ["Sn", 0.7136, 0.1073, 0.7696], ["O", 0.4728, 0.0704, 0.6841], ["O", 0.2072, 0.5306, 0.9579], ["O", 0.1204, 0.1179, 0.9816], ["O", 0.2445, 0.2233, 0.8967], ["O", 0.5142, 0.2411, 0.9462], ["O", 0.2963, 0.6975, 0.5754], ["Sn", 0.0842, 0.3364, 0.8963], ["O", 0.6486, 0.5222, 0.6672], ["Al", 0.7759, 0.1051, 0.5747], ["O", 0.7701, 0.5981, 0.8727], ["Al", 0.6999, 0.5915, 0.6149], ["O", 0.7398, 0.5186, 0.5036], ["O", 0.61, 0.4743, 0.5794], ["O", 0.8011, 0.9101, 0.8763], ["Al", 0.3584, 0.7748, 0.5307], ["Sn", 0.4603, 0.2486, 0.7118], ["O", 0.806, 0.0039, 0.5354], ["O", 0.0611, 0.2061, 0.8481], ["O", 0.2173, 0.9291, 0.9423], ["O", 0.3949, 0.4901, 0.8943], ["O", 0.0015, 0.5605, 0.4756], ["Sn", 0.3678, 0.3321, 0.516], ["Al", 0.0839, 0.0821, 0.7342], ["O", 0.3204, 0.9739, 0.8656], ["Sn", 0.098, 0.8219, 0.9041], ["O", 0.0337, 0.1202, 0.6801], ["O", 0.3791, 0.926, 0.5524], ["Sn", 0.2353, 0.7341, 0.6342], ["Sn", 0.4321, 0.2991, 0.8922], ["O", 0.0336, 0.9387, 0.7572], ["O", 0.0123, 0.0233, 0.5885], ["O", 0.3405, 0.0303, 0.001], ["Sn", 0.6218, 0.8176, 0.7833], ["O", 0.3274, 0.445, 0.5606], ["O", 0.3345, 0.3236, 0.6656], ["O", 0.8106, 0.7875, 0.8012], ["O", 0.5556, 0.9078, 0.8959], ["O", 0.7115, 0.9282, 0.7378], ["Al", 0.1908, 0.091, 0.8628], ["O", 0.4764, 0.4424, 0.4763], ["O", 0.2601, 0.7304, 0.898], ["Sn", 0.2027, 0.0308, 0.5739], ["O", 0.1246, 0.4347, 0.7891], ["Sn", 0.1611, 0.2468, 0.6567], ["Sn", 0.3062, 0.7435, 0.7613], ["Al", 0.8293, 0.6477, 0.7738], ["Al", 0.0534, 0.8022, 0.7198], ["Al", 0.962, 0.0204, 0.6422], ["O", 0.9462, 0.9415, 0.4636], ["O", 0.5254, 0.0348, 0.4796], ["O", 0.1777, 0.9052, 0.628], ["Al", 0.6572, 0.6606, 0.5209], ["O", 0.5118, 0.1406, 0.8675], ["O", 0.4973, 0.6799, 0.5299], ["O", 0.7398, 0.1752, 0.7101], ["O", 0.5581, 0.6817, 0.6142], ["O", 0.03, 0.7532, 0.8477], ["O", 0.2742, 0.7407, 0.485], ["Al", 0.9305, 0.349, 0.594], ["O", 0.702, 0.0499, 0.9573], ["O", 0.6016, 0.6248, 0.4373], ["O", 0.2614, 0.1094, 0.8086], ["O", 0.0642, 0.271, 0.6058], ["O", 0.881, 0.8957, 0.9835], ["O", 0.5877, 0.2631, 0.6558], ["O", 0.0919, 0.6762, 0.6721], ["Al", 0.5418, 0.7936, 0.6523], ["Sn", 0.9529, 0.5503, 0.6739], ["Sn", 0.3844, 0.8695, 0.9138], ["O", 0.5971, 0.7362, 0.7004], ["O", 0.8253, 0.6669, 0.6468], ["O", 0.2401, 0.1109, 0.7158], ["Sn", 0.7198, 0.3601, 0.6868], ["O", 0.002, 0.3012, 0.9502], ["O", 0.8582, 0.4083, 0.6415], ["Sn", 0.1069, 0.6032, 0.8182], ["O", 0.6254, 0.9913, 0.8136], ["O", 0.1227, 0.6942, 0.7592], ["O", 0.2537, 0.3115, 0.4691], ["O", 0.2264, 0.843, 0.7103], ["O", 0.7392, 0.7537, 0.4834], ["Sn", 0.7563, 0.427, 0.8934], ["O", 0.3825, 0.8841, 0.4339], ["O", 0.664, 0.9016, 0.648], ["O", 0.4354, 0.8752, 0.7746], ["O", 0.2891, 0.6446, 0.8151], ["O", 0.1087, 0.4246, 0.6849], ["O", 0.9155, 0.3706, 0.8666], ["O", 0.8157, 0.0903, 0.6296], ["O", 0.0669, 0.9769, 0.8697], ["O", 0.6722, 0.6279, 0.7621], ["O", 0.8683, 0.0709, 0.8084], ["Sn", 0.6413, 0.0855, 0.6544], ["O", 0.3271, 0.574, 0.6434], ["Sn", 0.9668, 0.9298, 0.5276], ["O", 0.9298, 0.5472, 0.7984], ["Sn", 0.9338, 0.9078, 0.8251], ["O", 0.7233, 0.2527, 0.4795], ["Sn", 0.4421, 0.045, 0.817], ["O", 0.3694, 0.3785, 0.9866], ["O", 0.5726, 0.3999, 0.728], ["O", 0.7707, 0.4424, 0.9549], ["O", 0.3285, 0.3513, 0.744], ["O", 0.0157, 0.7312, 0.9488], ["Al", 0.2632, 0.5689, 0.9086], ["Sn", 0.9096, 0.6083, 0.5295], ["O", 0.5319, 0.2578, 0.5313], ["Sn", 0.4802, 0.5126, 0.8298], ["Sn", 0.7812, 0.8099, 0.6896], ["Al", 0.8871, 0.2109, 0.8425], ["O", 0.8068, 0.2671, 0.5665], ["O", 0.9451, 0.8911, 0.6769], ["O", 0.0002, 0.758, 0.5403], ["O", 0.1399, 0.5074, 0.8758], ["Sn", 0.4859, 0.0733, 0.5399], ["O", 0.115, 0.1255, 0.4394], ["O", 0.8832, 0.3763, 0.4355], ["Sn", 0.2854, 0.4805, 0.6972], ["Sn", 0.4389, 0.5666, 0.5845], ["O", 0.2683, 0.116, 0.6268]]}, "structure_after_r2scan": {"lattice_angstrom": [[10.88, 0.0, 0.0], [0.0, 10.88, 0.0], [0.0, 0.0, 31.514]], "sites_fractional": [["Si", 0.0206, 0.0175, 0.4287], ["Si", 0.2143, 0.2337, 0.4291], ["Si", 0.9743, 0.488, 0.4353], ["Si", 0.2819, 0.7725, 0.4374], ["Si", 0.4848, 0.9897, 0.4334], ["Si", 0.7714, 0.2748, 0.4321], ["Si", 0.5162, 0.5061, 0.4345], ["Si", 0.7181, 0.7273, 0.4349], ["Si", 0.116, 0.3834, 0.3885], ["Si", 0.3726, 0.1303, 0.3905], ["Si", 0.1332, 0.8713, 0.3904], ["Si", 0.3719, 0.6195, 0.3923], ["Si", 0.6271, 0.3761, 0.388], ["Si", 0.8727, 0.1256, 0.3887], ["Si", 0.6255, 0.8784, 0.3908], ["Si", 0.8694, 0.6294, 0.3913], ["Si", 0.9969, 0.2518, 0.3454], ["Si", 0.2527, 0.9996, 0.3462], ["Si", 0.0006, 0.7506, 0.3475], ["Si", 0.2492, 0.5005, 0.3463], ["Si", 0.4996, 0.2507, 0.3462], ["Si", 0.7498, 0.9993, 0.346], ["Si", 0.499, 0.7482, 0.3476], ["Si", 0.7512, 0.5028, 0.3456], ["Si", 0.125, 0.125, 0.3021], ["Si", 0.375, 0.375, 0.3021], ["Si", 0.125, 0.625, 0.3021], ["Si", 0.375, 0.875, 0.3021], ["Si", 0.625, 0.125, 0.3021], ["Si", 0.875, 0.375, 0.3021], ["Si", 0.625, 0.625, 0.3021], ["Si", 0.875, 0.875, 0.3021], ["Si", 0.0, 0.0, 0.2589], ["Si", 0.25, 0.25, 0.2589], ["Si", 0.0, 0.5, 0.2589], ["Si", 0.25, 0.75, 0.2589], ["Si", 0.5, 0.0, 0.2589], ["Si", 0.75, 0.25, 0.2589], ["Si", 0.5, 0.5, 0.2589], ["Si", 0.75, 0.75, 0.2589], ["Si", 0.125, 0.375, 0.2158], ["Si", 0.375, 0.125, 0.2158], ["Si", 0.125, 0.875, 0.2158], ["Si", 0.375, 0.625, 0.2158], ["Si", 0.625, 0.375, 0.2158], ["Si", 0.875, 0.125, 0.2158], ["Si", 0.625, 0.875, 0.2158], ["Si", 0.875, 0.625, 0.2158], ["Si", 0.0, 0.25, 0.1726], ["Si", 0.25, 0.0, 0.1726], ["Si", 0.0, 0.75, 0.1726], ["Si", 0.25, 0.5, 0.1726], ["Si", 0.5, 0.25, 0.1726], ["Si", 0.75, 0.0, 0.1726], ["Si", 0.5, 0.75, 0.1726], ["Si", 0.75, 0.5, 0.1726], ["Si", 0.125, 0.125, 0.1295], ["Si", 0.375, 0.375, 0.1295], ["Si", 0.125, 0.625, 0.1295], ["Si", 0.375, 0.875, 0.1295], ["Si", 0.625, 0.125, 0.1295], ["Si", 0.875, 0.375, 0.1295], ["Si", 0.625, 0.625, 0.1295], ["Si", 0.875, 0.875, 0.1295], ["Si", 0.9957, 0.0048, 0.085], ["Si", 0.2551, 0.2435, 0.0853], ["Si", 0.9974, 0.5012, 0.0838], ["Si", 0.2469, 0.7553, 0.0858], ["Si", 0.5066, 0.995, 0.0851], ["Si", 0.7528, 0.2474, 0.0856], ["Si", 0.5033, 0.4975, 0.0872], ["Si", 0.7525, 0.7472, 0.0848], ["Si", 0.1281, 0.3717, 0.0444], ["Si", 0.3943, 0.1251, 0.0405], ["Si", 0.1112, 0.8688, 0.0425], ["Si", 0.3667, 0.6168, 0.0486], ["Si", 0.6236, 0.3678, 0.0444], ["Si", 0.8768, 0.1338, 0.0385], ["Si", 0.6313, 0.8708, 0.0401], ["Si", 0.8678, 0.6207, 0.0373], ["Si", 0.0332, 0.2342, 0.9963], ["Si", 0.2015, 0.9923, 0.9915], ["Si", 0.9659, 0.7754, 0.9968], ["Si", 0.2686, 0.482, 0.003], ["Si", 0.4802, 0.2779, 0.9971], ["Si", 0.7675, 0.9901, 0.9973], ["Si", 0.5811, 0.7395, 0.9821], ["Si", 0.7158, 0.5058, 0.9997], ["O", 0.434, 0.6154, 0.7311], ["O", 0.5326, 0.1483, 0.7665], ["O", 0.599, 0.3825, 0.8707], ["O", 0.5909, 0.593, 0.9946], ["O", 0.6928, 0.7516, 0.9486], ["Sn", 0.7038, 0.752, 0.8856], ["O", 0.4062, 0.8424, 0.6519], ["O", 0.8774, 0.4485, 0.7161], ["O", 0.9626, 0.4992, 0.5813], ["O", 0.6155, 0.0799, 0.5847], ["O", 0.7813, 0.1873, 0.8808], ["Sn", 0.6701, 0.3645, 0.5255], ["O", 0.3198, 0.1538, 0.5389], ["Sn", 0.9616, 0.3761, 0.7662], ["O", 0.5809, 0.7234, 0.8392], ["O", 0.3697, 0.3351, 0.8324], ["Sn", 0.3122, 0.9883, 0.6723], ["O", 0.1496, 0.9595, 0.5183], ["O", 0.755, 0.6647, 0.5651], ["Sn", 0.6762, 0.046, 0.8926], ["O", 0.9104, 0.7194, 0.7271], ["O", 0.0779, 0.2258, 0.7562], ["O", 0.8282, 0.2791, 0.7928], ["Sn", 0.2408, 0.2784, 0.7906], ["Al", 0.5888, 0.5746, 0.7166], ["O", 0.4431, 0.7648, 0.9635], ["Sn", 0.7195, 0.0967, 0.7679], ["O", 0.4813, 0.0723, 0.6829], ["O", 0.2128, 0.5337, 0.9596], ["O", 0.1225, 0.1165, 0.9844], ["O", 0.2479, 0.2197, 0.898], ["O", 0.5101, 0.2406, 0.9482], ["O", 0.2992, 0.6978, 0.5768], ["Sn", 0.0885, 0.332, 0.8951], ["O", 0.653, 0.518, 0.6656], ["Al", 0.7756, 0.1091, 0.5711], ["O", 0.7864, 0.5936, 0.8792], ["Al", 0.6967, 0.5897, 0.6138], ["O", 0.7483, 0.5172, 0.5047], ["O", 0.607, 0.4735, 0.5779], ["O", 0.8109, 0.9036, 0.878], ["Al", 0.3582, 0.7699, 0.5304], ["Sn", 0.4696, 0.2495, 0.7103], ["O", 0.8121, 0.9994, 0.5358], ["O", 0.0638, 0.1989, 0.849], ["O", 0.2203, 0.9246, 0.9444], ["O", 0.3997, 0.4856, 0.8955], ["O", 0.0055, 0.5432, 0.4818], ["Sn", 0.3645, 0.329, 0.5172], ["Al", 0.0936, 0.0818, 0.7296], ["O", 0.3263, 0.9704, 0.8671], ["Sn", 0.1028, 0.8174, 0.9045], ["O", 0.0549, 0.1239, 0.6743], ["O", 0.3849, 0.9217, 0.5526], ["Sn", 0.2463, 0.7321, 0.6378], ["Sn", 0.4378, 0.2948, 0.8921], ["O", 0.0392, 0.9426, 0.7548], ["O", 0.0226, 0.0134, 0.587], ["O", 0.3409, 0.0273, 0.0041], ["Sn", 0.6282, 0.8082, 0.7848], ["O", 0.3267, 0.4382, 0.5633], ["O", 0.3301, 0.3213, 0.668], ["O", 0.8177, 0.7803, 0.8045], ["O", 0.5627, 0.8983, 0.8977], ["O", 0.7178, 0.9209, 0.74], ["Al", 0.1962, 0.0876, 0.8631], ["O", 0.4924, 0.4386, 0.4808], ["O", 0.266, 0.7265, 0.8991], ["Sn", 0.2107, 0.0194, 0.5721], ["O", 0.1276, 0.4228, 0.7936], ["Sn", 0.1683, 0.2558, 0.6437], ["Sn", 0.316, 0.7312, 0.7587], ["Al", 0.841, 0.6491, 0.7717], ["Al", 0.0587, 0.8012, 0.72], ["Al", 0.9672, 0.0261, 0.6392], ["O", 0.9493, 0.9416, 0.4642], ["O", 0.5351, 0.0335, 0.4793], ["O", 0.194, 0.9043, 0.6269], ["Al", 0.6577, 0.66, 0.5191], ["O", 0.5152, 0.1346, 0.8682], ["O", 0.4985, 0.6789, 0.5297], ["O", 0.7479, 0.1667, 0.7086], ["O", 0.5613, 0.6834, 0.6135], ["O", 0.0375, 0.7462, 0.8492], ["O", 0.2702, 0.7296, 0.4859], ["Al", 0.9266, 0.3397, 0.5897], ["O", 0.7043, 0.0471, 0.9557], ["O", 0.6058, 0.6255, 0.4438], ["O", 0.2695, 0.1068, 0.8106], ["O", 0.0645, 0.2615, 0.5932], ["O", 0.8811, 0.8953, 0.9859], ["O", 0.5943, 0.2642, 0.6556], ["O", 0.0861, 0.6748, 0.6653], ["Al", 0.5545, 0.7959, 0.6513], ["Sn", 0.9652, 0.538, 0.6521], ["Sn", 0.3892, 0.8656, 0.9146], ["O", 0.6203, 0.7344, 0.6972], ["O", 0.8279, 0.6612, 0.6446], ["O", 0.254, 0.0843, 0.7206], ["Sn", 0.7298, 0.3591, 0.6863], ["O", 0.0102, 0.3026, 0.9508], ["O", 0.8535, 0.3836, 0.638], ["Sn", 0.113, 0.5977, 0.8178], ["O", 0.6314, 0.9832, 0.8163], ["O", 0.128, 0.7067, 0.7636], ["O", 0.2571, 0.318, 0.4687], ["O", 0.2308, 0.8244, 0.7059], ["O", 0.7493, 0.7548, 0.4847], ["Sn", 0.7605, 0.4207, 0.8947], ["O", 0.3833, 0.8826, 0.4409], ["O", 0.675, 0.9066, 0.6477], ["O", 0.4397, 0.8662, 0.7779], ["O", 0.2976, 0.6299, 0.8137], ["O", 0.1029, 0.4176, 0.6674], ["O", 0.9192, 0.3661, 0.8686], ["O", 0.8234, 0.1003, 0.6257], ["O", 0.0742, 0.9715, 0.87], ["O", 0.6836, 0.6273, 0.7619], ["O", 0.8702, 0.0652, 0.8089], ["Sn", 0.6493, 0.0886, 0.6523], ["O", 0.343, 0.5744, 0.6449], ["Sn", 0.9718, 0.9248, 0.5272], ["O", 0.9385, 0.5448, 0.7959], ["Sn", 0.9433, 0.9034, 0.8237], ["O", 0.7107, 0.2483, 0.4775], ["Sn", 0.4485, 0.0385, 0.816], ["O", 0.3711, 0.3794, 0.9911], ["O", 0.588, 0.3958, 0.7284], ["O", 0.7595, 0.4355, 0.9571], ["O", 0.3472, 0.3404, 0.7462], ["O", 0.0177, 0.7321, 0.9502], ["Al", 0.2677, 0.5643, 0.9092], ["Sn", 0.9095, 0.607, 0.5321], ["O", 0.5266, 0.2548, 0.5344], ["Sn", 0.4788, 0.507, 0.828], ["Sn", 0.7933, 0.809, 0.6879], ["Al", 0.8926, 0.2099, 0.8408], ["O", 0.8052, 0.2705, 0.5598], ["O", 0.9493, 0.9003, 0.6748], ["O", 0.9997, 0.7547, 0.544], ["O", 0.143, 0.5046, 0.8774], ["Sn", 0.4877, 0.07, 0.5383], ["O", 0.1161, 0.1275, 0.4437], ["O", 0.8848, 0.3693, 0.4404], ["Sn", 0.2734, 0.4833, 0.7001], ["Sn", 0.4376, 0.566, 0.5856], ["O", 0.2791, 0.1164, 0.6232]]}, "definitions": "The barrier for holes is the channel's valence edge less the insulator's, and that for electrons is the insulator's conduction edge less the channel's. By our own rule, the glass's valence edge passes over one filled level for every 20 anions, which in oxides usually puts it 0.2 to 0.7 eV under the highest, and with nitrogen can put it further. Its conduction edge passes over up to as many empty levels that are spread over fewer than ten atoms.", "notes_on_the_results": {"why_null": "Most of this design's stacks have no gap, so charge can cross their interfaces and pin the line-up. The mean barriers are left null, as are those of each stack with no gap."}, "run_times": ["r²SCAN and HSE06 on the channel's crystal in our DFT code (8 atoms): 26 s on 16 vCPUs (Intel Xeon).", "melt, quench and vibrations of the glass with PET-MAD, 6 runs (114 atoms): 1,437 to 2,734 s each on 4 vCPUs (AMD EPYC, Intel Xeon).", "r²SCAN relaxation of the glass in our DFT code, 6 runs (114 atoms): 235 to 470 s each on 16 vCPUs (AMD EPYC, Intel Xeon).", "levels of the glass in our DFT code, once with HSE06 and twice with dielectric-dependent PBE0, 6 runs (114 atoms): 297 to 503 s each on 16 vCPUs (AMD EPYC, Intel Xeon).", "melt and quench of the insulator on the channel with PET-MAD, 10 runs (235 atoms): 622 to 3,189 s each on 16 vCPUs (AMD EPYC, Intel Xeon).", "r²SCAN relaxation of the stack in our DFT code, 10 runs (235 atoms): 167 to 335 s each on 16 vCPUs (AMD EPYC, Intel Xeon)."]}